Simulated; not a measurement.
{"formula": "CdZn4Te4S", "space_group": "Imm2", "property": "point defect", "of": {"defect": "N on S's site"}, "method": {"name": "r²SCAN+rVV10 supercell at one k-point, searched from several starting structures in PBEsol, corrected for its size, and set against HSE06's band edges", "program": "VASP 6.6.1, with our DFT code for the band edges and the permittivity, and pydefect 0.10.1 for the correction", "known_error": "Twenty-four acceptors' levels were 0.26 eV from measured ones on average, and mostly too deep; formation energies were 0.5 eV off for Schottky and Frenkel pairs, nearly all in halides, and a like calculation of neutral oxygen vacancies was 0.8 eV off."}, "notes": ["Charges from +1 to −1 were calculated, in a supercell of 50 atoms whose images lie 10.5 Å apart. There, at one mean-value k-point, away from Γ, VASP relaxed ten defect structures with PBEsol, and then, with r²SCAN+rVV10, the best at each charge that the defect held. A relaxation stops, often at its first step in the second functional, once it is predicted to gain under 4 meV more in the first or 8 meV in the second, and that gain is counted. One that runs out of steps may have up to 50 meV left. The size correction (after Kumagai and Oba) uses a static permittivity of 10.2 to 10.3 by axis.", "N₂ is taken as no richer than at 1000 K and 1 bar, and all else is at 0 K.", "Only the nearest neighbours are listed, so longer bonds may be left out.", "The remaining notes are on the crystal's structure and ground state.", "The gap in r²SCAN+rVV10 is typically 20 to 30% too narrow, by our tests.", "With spin–orbit coupling a gap in r²SCAN+rVV10 is usually too narrow, so it needn't be nearer the real one than the gap without."], "caution": "Some of these results are doubtful; see the notes after them.", "structure": {"cell": {"a": 4.276, "b": 21.19, "c": 6.039}, "sites": [["Cd", "2a", 0, 0, 0], ["Zn", "4d", 0, 0.2031, 0.0543], ["Zn", "4d", 0, 0.4078, 0.0528], ["Te", "4d", 0, 0.1009, 0.3018], ["Te", "4d", 0, 0.3045, 0.3023], ["S", "2b", 0, 0.5, 0.2638]], "relaxed_in": "r²SCAN+rVV10", "starting_structure": "a calculated one, made by putting other elements into a structure from the Materials Project or the Crystallography Open Database and relaxing it with the learned potential PET-OMat"}, "values": {"host_band_gap_eV": 2.01, "stable_charges": [0, -1], "transition_levels": [{"charges": "0/-1", "above_valence_band_eV": 0.05, "below_conduction_band_eV": 1.97, "kind": "shallow acceptor"}], "formation_energy_with_fermi_level_at_valence_band_top_eV": {"0": 2.34, "-1": 2.39}, "formation_energy_with_fermi_level_in_mid_gap_eV": 1.38, "growth_for_these_energies": {"favours_the_defect": "most", "chemical_potentials_from_elements_at_0_K_eV": {"N": -1.03, "S": -1.91}, "in_equilibrium_with": ["the phases into which the crystal would decompose, in its place", "elemental Cd", "N₂ gas at 1000 K and 1 bar", "solid CdTe from the Materials Project", "solid ZnS from the Materials Project", "solid ZnTe from the Materials Project"]}}, "ground_state": {"method": "r²SCAN+rVV10", "program": "our DFT code", "energy_above_hull_meV_per_atom": 28, "magnetic_order": "none"}, "notes_on_the_results": {"notes": ["Aligned by the mean electrostatic potential, HSE06's valence-band top lies 0.26 eV below r²SCAN+rVV10's, and its conduction-band bottom 0.21 eV above r²SCAN+rVV10's, whose gap is 1.54 eV with the supercell's settings. These values leave out spin–orbit coupling, which narrows the ground state's gap by 0.20 eV. Unless it is said below, a deep level stays put while those edges move, so its depth changes by that edge's shift.", "The level (0/−1) is shallow: no deeper state of its hole was found by a search that began in PBEsol, and a hydrogen-like model with a calculated band mass of 0.37 free-electron masses binds it by roughly 0.047 eV.", "At a charge of −1, it has 2 Zn at 1.94 Å and 2 Cd at 2.19 Å, where S had 2 Zn at 2.33 Å and 2 Cd at 2.57 Å.", "These energies put the crystal 28 meV per atom above its competing phases of other formulas, which is within the functional's error, so it is taken as level with them, which narrows the chemical potentials' range or fixes them.", "With the Fermi level at the valence-band top, the formation energy is 4.09 eV at a charge of +1. By these runs that charge is never stable, and in a larger cell the defect may not keep it."]}, "run_times": {"this_property": ["Our DFT code, r²SCAN single point (10 atoms, 36 k-points): 5 s on 4 vCPUs (AMD EPYC 9R45).", "Our DFT code, r²SCAN single point (10 atoms, 200 k-points): 8 s on 16 vCPUs (Intel Xeon).", "Our DFT code, r²SCAN single point with band energies, 3 runs (10 atoms): from 15 s (36 k-points, bands at 4 k-points) to 32 s (36 k-points, bands at 60 k-points) on 4 vCPUs (Intel Xeon), summing to 68 s.", "Our DFT code, HSE06 single point with band energies (10 atoms, 48 k-points, bands at 1 k-point): 57 s on 16 vCPUs (AMD EPYC).", "Our DFT code, r²SCAN DFPT Γ-point phonons, permittivity and Born charges with their ground state (10 atoms, 64 k-points, 432-point k-mesh for the density and further k-points of its own for the field's response): 7 s on one H100 GPU.", "pydefect, finite-size charge corrections, 9 runs: 2 to 3 s each on 4 vCPUs, summing to 20 s.", "Its runs, timed or not, include those on the perfect crystal, and any on an element, but not those behind its hull of competing phases."]}}